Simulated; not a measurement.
{"formula": "Ti3Ir4Al", "space_group": "Pmma", "property": "optical response and colour of a metal", "method": {"name": "r²SCAN", "program": "dft", "known_error": "In our tests on 21 metals, its reflectance near 633 nm missed the measured one by 4 percentage points in the median, but by 19 to 28 in copper, TiN and AuAl₂, and in an earlier test by 38 in VN."}, "notes": ["The spectrum is that of independent particles, without local fields or spin–orbit coupling. The free electrons' damping isn't calculated, but taken as 0.1 eV. The transitions between bands are smeared by 0.1 eV, and their lifetimes, which would smooth peaks and dips, are left out.", "A reflectance is a flat surface's at normal incidence, and the colour is that of its mirror reflection in daylight. They and ε are means over polarisations. The film is free-standing and has that mean ε, and the sunlight is AM1.5G. The sphere is far smaller than the wavelength, and a value for a range is a mean over photon energy. The dip is the lowest clear local minimum from 390 to 750 nm, and its place is only rough.", "The lowest plasmon is taken as the first energy at which ε₁ rises through zero with an ε₂ under 2, or under 5 if that zero is sharp. The strongest peak of energy loss can lie far higher. Over 8 eV ε₁ often grazes zero, so the plasmon can be many eV wide, and another zero could have counted. Its energy hasn't been tested against measurement."], "values": {"unscreened_plasma_energy_of_free_electrons_eV": 3.63, "least_unscreened_plasma_energy_over_polarisations_eV": 2.24, "polarisation_of_plasmon_and_onset": "along c", "lowest_plasmon_eV": 17.85, "interband_onset_eV": null, "reflectance_percent": {"450 nm": 53, "550 nm": 53, "633 nm": 52, "650 nm": 51}, "permittivity_at_633_nm": {"ε1": 13, "ε2": 24}, "dip_in_reflectance": {"wavelength_nm": 670, "reflectance_percent": 51}, "interband_ε2": {"0.5 eV": 55, "0.75 eV": 31, "1 eV": 28, "1.25 eV": 24, "1.5 eV": 23, "2 eV": 24, "3 eV": 24, "5 eV": 14}, "colour_CIELAB": {"L*": 78, "a*": 0, "b*": 0, "C*": 0}, "sunlight_absorbed_by_an_opaque_piece_percent": 44, "daylight_through_a_10_nm_film_percent": 17, "width_of_hyperbolic_range_eV": 0.0, "absorption_of_a_small_sphere_in_water_um2_per_um3": {"400 to 700 nm": 8.9, "700 to 1350 nm": 4.6}, "mean_interband_ε2_from_800_to_2500_nm": 30}, "structure": {"cell": {"a": 8.899, "b": 5.82, "c": 4.517}, "sites": [["Ti", "2a", 0, 0, 0], ["Ti", "2e", 0.25, 0, 0.4434], ["Ti", "2f", 0.25, 0.5, 0.4289], ["Ir", "4h", 0, 0.2488, 0.5], ["Ir", "4k", 0.25, 0.2526, 0.9273], ["Al", "2b", 0, 0.5, 0]], "relaxed_in": "r²SCAN", "starting_structure": "a calculated one from the Alexandria database"}, "ground_state": {"method": "r²SCAN", "program": "dft", "energy_above_hull_meV_per_atom": 69, "magnetic_order": "none"}, "notes_on_the_results": {"notes": ["The free electrons' plasma energy is 3.63 eV (4.1 along a, 2.2 along b and 4.2 along c). The plasmon is given for light polarised along c, where the crystal conducts best. That polarisation's ε₁ first rises through zero at 1.29 eV, but with an ε₂ of 22 that is too damped to count as a plasmon. The lowest zero that is sharp, or has little loss, is the plasmon at 17.85 eV.", "For light polarised along c, the ε₂ of the transitions between bands is already over 1 at 0.3 eV, the lowest energy that is looked at, so no onset is given. A clear window, in which it stays under 1 just above the plasmon, is looked for only where the plasmon lies under 5 eV.", "At 633 nm, depending on the polarisation, it reflects 50% along a, 54% along b and 52% along c, a contrast of 5 points by the unrounded values.", "The absorption of a small sphere of it in water has no strong, clear peak between 0.5 and 5 eV, but rises to 38 μm² per μm³ by 5 eV. The sphere's plasmon needs ε₁ near −3.5 and a small ε₂.", "From 0.57 eV to 1.34 eV, ε₁ is negative for one polarisation and positive for another, and that is the widest of several such stretches. But to count as hyperbolic it has to be larger in size than ε₂ in both, and no such range is 0.05 eV wide. Within that stretch it comes nearest at 0.79 eV, where ε is −11 + 43i along a, 16 + 21i along b and −26 + 35i along c."]}, "run_times": {"this_property": ["r²SCAN single point with independent-particle optics (16 atoms, 240 k-points, 60-point k-mesh for the optics, 252 bands, k·p interpolation between the k-points): 4.6 min on 4 vCPUs (Intel Xeon)."]}}